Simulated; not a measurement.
{"formula": "KBiW2O8", "space_group": "C2/c", "property": "infrared spectrum", "method": {"name": "r²SCAN, from the harmonic vibrations at Γ and the Born charges", "program": "dft", "known_error": "In our tests of r²SCAN on 200 measured infrared and Raman lines of 41 crystals, half of the frequencies were within 1.6% and nine in ten within 7%, soft ones worst, but no intensity was compared with a measurement."}, "notes": ["By symmetry, the optical modes are 17Ag + 19Bg, seen in Raman spectra alone; and 16Au + 17Bu, seen in infrared spectra alone.", "Only a few kinds of bond are examined in naming a mode's motion, so it may also stretch others.", "The lines are at their harmonic, transverse frequencies. Stability away from Γ wasn't calculated. Intensities are areas, averaged over directions and for a mole of the formula as it's written. A relative one has the largest as 100, and is null where symmetry forbids the line. Brackets give the direction of the field that is absorbed. Only the main shares of the kinetic energy are given.", "The values leave out spin–orbit coupling.", "The remaining notes are on the crystal's structure and ground state.", "With spin–orbit coupling a gap in r²SCAN is usually too narrow, so it needn't be nearer the real one than the gap without."], "values": {"infrared_active_lines": 33, "strongest_line_cm-1": 741, "its_intensity_km_per_mol": 3037, "total_intensity_km_per_mol": 15008, "highest_polar_longitudinal_frequency_cm-1": 935, "lines": [{"frequency_cm-1": 55, "symmetry": "Bg", "relative_intensity": null, "raman_active": true, "kinetic_energy": "Bi 78%"}, {"frequency_cm-1": 63, "symmetry": "Bg", "relative_intensity": null, "raman_active": true, "kinetic_energy": "Bi 68%"}, {"frequency_cm-1": 69, "symmetry": "Bu (⊥ b)", "relative_intensity": 7, "raman_active": false, "kinetic_energy": "Bi 54%, O 19%, K 16%"}, {"frequency_cm-1": 72, "symmetry": "Bu (⊥ b)", "relative_intensity": 9, "raman_active": false, "kinetic_energy": "Bi 48%, W 22%, K 18%"}, {"frequency_cm-1": 76, "symmetry": "Ag", "relative_intensity": null, "raman_active": true, "kinetic_energy": "Bi 84%"}, {"frequency_cm-1": 80, "symmetry": "Ag", "relative_intensity": null, "raman_active": true, "kinetic_energy": "W 71%, O 16%", "motion": "turns W₂O₈ groups"}, {"frequency_cm-1": 88, "symmetry": "Bg", "relative_intensity": null, "raman_active": true, "kinetic_energy": "W 42%, K 37%"}, {"frequency_cm-1": 89, "symmetry": "Au (∥ b)", "relative_intensity": 5, "raman_active": false, "kinetic_energy": "Bi 46%, K 33%"}, {"frequency_cm-1": 91, "symmetry": "Bu (⊥ b)", "relative_intensity": 0, "raman_active": false, "kinetic_energy": "W 36%, O 26%, K 26%"}, {"frequency_cm-1": 103, "symmetry": "Bu (⊥ b)", "relative_intensity": 6, "raman_active": false, "kinetic_energy": "K 56%, O 17%, W 17%"}, {"frequency_cm-1": 104, "symmetry": "Au (∥ b)", "relative_intensity": 6, "raman_active": false, "kinetic_energy": "W 70%, O 23%", "motion": "shifts W₂O₈ groups"}, {"frequency_cm-1": 104, "symmetry": "Ag", "relative_intensity": null, "raman_active": true, "kinetic_energy": "K 85%"}, {"frequency_cm-1": 112, "symmetry": "Bg", "relative_intensity": null, "raman_active": true, "kinetic_energy": "K 65%, Bi 21%"}, {"frequency_cm-1": 117, "symmetry": "Bu (⊥ b)", "relative_intensity": 0, "raman_active": false, "kinetic_energy": "K 68%, O 25%"}, {"frequency_cm-1": 118, "symmetry": "Au (∥ b)", "relative_intensity": 17, "raman_active": false, "kinetic_energy": "K 47%, W 21%, Bi 17%"}, {"frequency_cm-1": 124, "symmetry": "Bg", "relative_intensity": null, "raman_active": true, "kinetic_energy": "K 69%"}, {"frequency_cm-1": 131, "symmetry": "Ag", "relative_intensity": null, "raman_active": true, "kinetic_energy": "W 67%, O 32%", "motion": "turns W₂O₈ groups"}, {"frequency_cm-1": 138, "symmetry": "Bg", "relative_intensity": null, "raman_active": true, "kinetic_energy": "W 64%, O 32%", "motion": "turns W₂O₈ groups"}, {"frequency_cm-1": 140, "symmetry": "Au (∥ b)", "relative_intensity": 3, "raman_active": false, "kinetic_energy": "O 49%, W 40%"}, {"frequency_cm-1": 148, "symmetry": "Bu (⊥ b)", "relative_intensity": 6, "raman_active": false, "kinetic_energy": "O 52%, W 34%"}, {"frequency_cm-1": 150, "symmetry": "Ag", "relative_intensity": null, "raman_active": true, "kinetic_energy": "O 77%, W 20%", "motion": "turns W₂O₈ groups"}, {"frequency_cm-1": 159, "symmetry": "Au (∥ b)", "relative_intensity": 0, "raman_active": false, "kinetic_energy": "O 68%, W 31%", "motion": "bends W₂O₈ groups"}, {"frequency_cm-1": 179, "symmetry": "Bg", "relative_intensity": null, "raman_active": true, "kinetic_energy": "O 85%", "motion": "bends W₂O₈ groups"}, {"frequency_cm-1": 189, "symmetry": "Ag", "relative_intensity": null, "raman_active": true, "kinetic_energy": "O 55%, W 36%", "motion": "bends W₂O₈ groups"}, {"frequency_cm-1": 198, "symmetry": "Bg", "relative_intensity": null, "raman_active": true, "kinetic_energy": "O 71%, W 26%", "motion": "bends W₂O₈ groups"}, {"frequency_cm-1": 207, "symmetry": "Au (∥ b)", "relative_intensity": 0, "raman_active": false, "kinetic_energy": "O 97%", "motion": "bends W₂O₈ groups"}, {"frequency_cm-1": 221, "symmetry": "Ag", "relative_intensity": null, "raman_active": true, "kinetic_energy": "O 63%, W 36%", "motion": "bends W₂O₈ groups"}, {"frequency_cm-1": 231, "symmetry": "Bg", "relative_intensity": null, "raman_active": true, "kinetic_energy": "O 57%, W 38%", "motion": "bends W₂O₈ groups"}, {"frequency_cm-1": 240, "symmetry": "Bu (⊥ b)", "relative_intensity": 15, "raman_active": false, "kinetic_energy": "O 91%", "motion": "bends W₂O₈ groups"}, {"frequency_cm-1": 250, "symmetry": "Ag", "relative_intensity": null, "raman_active": true, "kinetic_energy": "O 100%", "motion": "bends W₂O₈ groups"}, {"frequency_cm-1": 255, "symmetry": "Bg", "relative_intensity": null, "raman_active": true, "kinetic_energy": "O 65%, W 31%", "motion": "bends W₂O₈ groups"}, {"frequency_cm-1": 276, "symmetry": "Au (∥ b)", "relative_intensity": 1, "raman_active": false, "kinetic_energy": "O 90%", "motion": "bends W₂O₈ groups"}, {"frequency_cm-1": 279, "symmetry": "Bu (⊥ b)", "relative_intensity": 6, "raman_active": false, "kinetic_energy": "O 98%", "motion": "bends W₂O₈ groups"}, {"frequency_cm-1": 290, "symmetry": "Bg", "relative_intensity": null, "raman_active": true, "kinetic_energy": "O 92%"}, {"frequency_cm-1": 292, "symmetry": "Bu (⊥ b)", "relative_intensity": 9, "raman_active": false, "kinetic_energy": "O 92%", "motion": "bends W₂O₈ groups"}, {"frequency_cm-1": 306, "symmetry": "Ag", "relative_intensity": null, "raman_active": true, "kinetic_energy": "O 86%", "motion": "bends W₂O₈ groups"}, {"frequency_cm-1": 313, "symmetry": "Au (∥ b)", "relative_intensity": 0, "raman_active": false, "kinetic_energy": "O 95%", "motion": "bends W₂O₈ groups"}, {"frequency_cm-1": 318, "symmetry": "Bu (⊥ b)", "relative_intensity": 14, "raman_active": false, "kinetic_energy": "O 96%", "motion": "bends W₂O₈ groups"}, {"frequency_cm-1": 331, "symmetry": "Ag", "relative_intensity": null, "raman_active": true, "kinetic_energy": "O 95%", "motion": "bends W₂O₈ groups"}, {"frequency_cm-1": 333, "symmetry": "Bg", "relative_intensity": null, "raman_active": true, "kinetic_energy": "O 96%", "motion": "bends W₂O₈ groups"}, {"frequency_cm-1": 341, "symmetry": "Au (∥ b)", "relative_intensity": 8, "raman_active": false, "kinetic_energy": "O 98%", "motion": "bends W₂O₈ groups"}, {"frequency_cm-1": 348, "symmetry": "Bu (⊥ b)", "relative_intensity": 24, "raman_active": false, "kinetic_energy": "O 79%, W 20%", "motion": "bends W₂O₈ groups"}, {"frequency_cm-1": 363, "symmetry": "Bg", "relative_intensity": null, "raman_active": true, "kinetic_energy": "O 93%", "motion": "bends W₂O₈ groups"}, {"frequency_cm-1": 379, "symmetry": "Au (∥ b)", "relative_intensity": 2, "raman_active": false, "kinetic_energy": "O 94%", "motion": "bends W₂O₈ groups"}, {"frequency_cm-1": 389, "symmetry": "Bu (⊥ b)", "relative_intensity": 21, "raman_active": false, "kinetic_energy": "O 88%", "motion": "stretches W–O"}, {"frequency_cm-1": 393, "symmetry": "Ag", "relative_intensity": null, "raman_active": true, "kinetic_energy": "O 87%", "motion": "bends W₂O₈ groups"}, {"frequency_cm-1": 399, "symmetry": "Bg", "relative_intensity": null, "raman_active": true, "kinetic_energy": "O 95%", "motion": "bends W₂O₈ groups"}, {"frequency_cm-1": 418, "symmetry": "Au (∥ b)", "relative_intensity": 28, "raman_active": false, "kinetic_energy": "O 82%, W 17%"}, {"frequency_cm-1": 419, "symmetry": "Bu (⊥ b)", "relative_intensity": 0, "raman_active": false, "kinetic_energy": "O 96%", "motion": "bends W₂O₈ groups"}, {"frequency_cm-1": 427, "symmetry": "Au (∥ b)", "relative_intensity": 7, "raman_active": false, "kinetic_energy": "O 92%", "motion": "bends W₂O₈ groups"}, {"frequency_cm-1": 434, "symmetry": "Ag", "relative_intensity": null, "raman_active": true, "kinetic_energy": "O 99%", "motion": "bends W₂O₈ groups"}, {"frequency_cm-1": 518, "symmetry": "Bg", "relative_intensity": null, "raman_active": true, "kinetic_energy": "O 100%", "motion": "stretches W–O antisymmetrically"}, {"frequency_cm-1": 520, "symmetry": "Ag", "relative_intensity": null, "raman_active": true, "kinetic_energy": "O 100%", "motion": "stretches W–O"}, {"frequency_cm-1": 565, "symmetry": "Bu (⊥ b)", "relative_intensity": 73, "raman_active": false, "kinetic_energy": "O 89%", "motion": "stretches W–O"}, {"frequency_cm-1": 585, "symmetry": "Au (∥ b)", "relative_intensity": 39, "raman_active": false, "kinetic_energy": "O 90%", "motion": "stretches W–O"}, {"frequency_cm-1": 632, "symmetry": "Bg", "relative_intensity": null, "raman_active": true, "kinetic_energy": "O 96%", "motion": "stretches W–O"}, {"frequency_cm-1": 641, "symmetry": "Ag", "relative_intensity": null, "raman_active": true, "kinetic_energy": "O 97%", "motion": "stretches W–O"}, {"frequency_cm-1": 700, "symmetry": "Bg", "relative_intensity": null, "raman_active": true, "kinetic_energy": "O 92%", "motion": "stretches W–O antisymmetrically"}, {"frequency_cm-1": 717, "symmetry": "Bu (⊥ b)", "relative_intensity": 16, "raman_active": false, "kinetic_energy": "O 92%", "motion": "stretches W–O antisymmetrically"}, {"frequency_cm-1": 717, "symmetry": "Ag", "relative_intensity": null, "raman_active": true, "kinetic_energy": "O 93%", "motion": "stretches W–O antisymmetrically"}, {"frequency_cm-1": 741, "symmetry": "Bu (⊥ b)", "relative_intensity": 100, "raman_active": false, "kinetic_energy": "O 94%", "motion": "stretches W–O antisymmetrically"}, {"frequency_cm-1": 751, "symmetry": "Au (∥ b)", "relative_intensity": 33, "raman_active": false, "kinetic_energy": "O 94%", "motion": "stretches W–O antisymmetrically"}, {"frequency_cm-1": 760, "symmetry": "Ag", "relative_intensity": null, "raman_active": true, "kinetic_energy": "O 94%", "motion": "stretches W–O antisymmetrically"}, {"frequency_cm-1": 778, "symmetry": "Bg", "relative_intensity": null, "raman_active": true, "kinetic_energy": "O 91%", "motion": "stretches W–O antisymmetrically"}, {"frequency_cm-1": 802, "symmetry": "Au (∥ b)", "relative_intensity": 14, "raman_active": false, "kinetic_energy": "O 92%", "motion": "stretches W–O antisymmetrically"}, {"frequency_cm-1": 857, "symmetry": "Bu (⊥ b)", "relative_intensity": 18, "raman_active": false, "kinetic_energy": "O 99%", "motion": "stretches W–O"}, {"frequency_cm-1": 875, "symmetry": "Ag", "relative_intensity": null, "raman_active": true, "kinetic_energy": "O 98%", "motion": "stretches W–O symmetrically"}, {"frequency_cm-1": 922, "symmetry": "Au (∥ b)", "relative_intensity": 5, "raman_active": false, "kinetic_energy": "O 97%", "motion": "stretches W–O"}, {"frequency_cm-1": 933, "symmetry": "Bg", "relative_intensity": null, "raman_active": true, "kinetic_energy": "O 97%", "motion": "stretches W–O"}]}, "structure": {"cell": {"a": 10.845, "b": 10.626, "c": 7.624, "beta": 131.11}, "sites": [["K", "4e", 0, 0.2053, 0.25], ["Bi", "4e", 0, 0.777, 0.25], ["W", "8f", 0.1945, 0.5007, 0.7342], ["O", "8f", 0.0214, 0.3941, 0.9741], ["O", "8f", 0.1301, 0.0817, 0.6863], ["O", "8f", 0.1903, 0.4308, 0.4432], ["O", "8f", 0.2244, 0.1547, 0.1341]], "relaxed_in": "r²SCAN", "starting_structure": "a calculated one from the Materials Project"}, "ground_state": {"method": "r²SCAN", "program": "dft", "energy_above_hull_meV_per_atom": 0, "magnetic_order": "none"}, "notes_on_the_results": {"notes": ["The Born charges, as means over directions and each element's atoms, are 1.27 for K, 5.89 for Bi, 6.23 for W and −2.45 for O. A line's dipole needn't follow from the mean Born charges, since their principal values run from −5.51 to −0.80 for O.", "The remaining notes are on the crystal's structure and ground state.", "Without spin–orbit coupling, a wide gap in r²SCAN of an oxide of Bi is typically within about 10% of the measured edge of absorption."]}, "run_times": {"this_property": ["r²SCAN DFPT Γ-point phonons, permittivity and Born charges with their ground state (24 atoms, 3×3×3 k-mesh, further k-points of its own for the field's response): 64 s on 16 vCPUs (AMD EPYC)."]}}